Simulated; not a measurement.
{"formula": "Sr2Pd3Al4Si", "space_group": "P-4m2", "property": "plasma frequency and Fermi velocity", "method": {"name": "r²SCAN", "program": "The DFT code and BoltzTraP2 26.3.1", "known_error": "In our tests on 28 metals, its plasma frequencies missed the measured ones by 13% in the median and were mostly too high, most of all in the magnets Fe and FeSn, at 1.7 and 2.6 times the measured."}, "notes": ["BoltzTraP2 interpolated the bands from 660 irreducible k-points. The sums over the Fermi surface are at 300 K, without spin–orbit coupling. The plasma frequency is Drude's, unscreened. All electrons are taken to have one mean free path λ, which isn't calculated. Correlations that make electrons heavier are left out."], "values": {"plasma_frequency_eV": 4.46, "rms_fermi_velocity_1e5_m_per_s": 5.54, "resistivity_times_mean_free_path_1e-16_ohm_m2": 14.7, "lowest_plasma_frequency_eV": 1.96, "highest_plasma_frequency_eV": 5.29, "resistivity_times_mean_free_path_along_best_axis_1e-16_ohm_m2": 10.6, "resistivity_times_mean_free_path_along_worst_axis_1e-16_ohm_m2": 65.3}, "structure": {"cell": {"a": 4.344, "c": 10.588}, "sites": [["Sr", "2g", 0, 0.5, 0.246], ["Pd", "1a", 0, 0, 0], ["Pd", "2g", 0, 0.5, 0.6261], ["Al", "1c", 0.5, 0.5, 0.5], ["Al", "1d", 0, 0, 0.5], ["Al", "2g", 0, 0.5, 0.8693], ["Si", "1b", 0.5, 0.5, 0]], "relaxed_in": "r²SCAN", "starting_structure": "a calculated one from the Alexandria database"}, "ground_state": {"method": "r²SCAN", "program": "dft", "energy_above_hull_meV_per_atom": 93, "magnetic_order": "none"}, "notes_on_the_results": {"notes": ["The plasma frequency is 5.29 eV in the ab plane and 1.96 along c, with a root mean square of 4.46. On their own k-mesh, these sums have 0.50 states per eV and atom at the Fermi level.", "The resistivity times λ is 10.6 × 10⁻¹⁶ Ω m² in the ab plane and 65.3 along c, with a harmonic mean of 14.7."]}, "run_times": {"this_property": ["r²SCAN single point with band energies (10 atoms, 256 k-points, bands at 50 k-points): 15 s on 4 vCPUs (AMD EPYC).", "r²SCAN single point with band energies, 6 runs (10 atoms, 256 k-points): from 10 s (bands at 252 k-points) to 19 s (bands at 320 k-points) on 16 vCPUs, summing to 89 s.", "BoltzTraP2, band interpolation and Boltzmann transport, 4 runs (10 atoms, 7 bands): from 4 s (50 irreducible k-points) to 8 s (660 irreducible k-points) on 4 vCPUs (Intel Xeon), summing to 23 s.", "Together these used 26 vCPU-minutes."]}}